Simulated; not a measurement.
{"molecule": "AsH(SiH3)", "what": "The cross section and rate for the ionisation of hydrido(silyl)arsenic by electrons, with its polarisability, in the gas", "formula": "H4AsSi", "ligands": {"SiH3": "silyl"}, "about": "Each species is calculated as one molecule in vacuum, in its lowest form found. Molecules are chosen to fill series, and some have never been made.", "series": ["The ions of MH(SiH3), in the gas", "The ions of AsHX, in the gas", "The ions of AsHₙ(SiH3), in the gas", "The ions of AsH₂₋ₙ(SiH3)ₙ, in the gas"], "method": {"structure": "The lowest form found of the neutral, a doublet, from starts that the learned potential OrbMol-v2 proposed. It was relaxed in ωB97X-D3(BJ), in PySCF.", "cross_section": "The binary-encounter-Bethe (BEB) model of Kim and Rudd (Phys. Rev. A 50, 3954), a formula with no fitted constant, on the binding and kinetic energies of Hartree–Fock orbitals from PySCF 2.15.1. Those are in def2-TZVP. The level with the largest share (96%) of the orbital that ωB97X-D3(BJ)'s ion lacks is moved to ωB97M-V's vertical ionisation energy, as is any that lies above that, and the others keep Hartree–Fock's energies, which are often too deep. The rates depend strongly on those levels, so they're rougher than the peak. It's the total over all the ions that a collision gives, but leaves out excitation followed by autoionisation. Orbitals of like energies are listed together. Atoms beyond Ne have that basis uncontracted, and SBKJC core potentials, after Huo and Kim (Chem. Phys. Lett. 319, 576). Ionisation from those cores is left out.", "on_G₀W₀'s_levels": "The same sum, on ωB97X-D3(BJ)'s orbitals in that basis, with their binding energies from PySCF's G₀W₀ (density-fitted, by analytic continuation), and with no level moved. Each estimates a band of the photoelectron spectrum, without spin–orbit coupling, though beyond about 20 eV a real band often breaks up into satellites. Levels that DFT puts deeper than 40 eV only keep DFT's energies, and are marked so. A level's make-up is Löwdin's, in the free atoms' orbitals. Each spin has levels of its own, which only roughly stand for the ion's multiplets.", "dipole_and_polarisability": "ωB97M-V without its VV10 term, in PySCF, with all electrons in x2c-TZVPPall and diffuse functions. The polarisability is the electronic part alone, from the dipole in small static fields."}, "checks_against_measurements": ["On 13 measured peak cross sections of main-group molecules (etchants, CO2 and halides of Si, Ga, Ge and Sn), BEB on Hartree–Fock's levels is off by a mean of 1.54 Å² (20.6%), and it misses the limits that were set beforehand (20% in values, 50% in their differences, and 85% of those with the right sign). Its mean signed error is -9.8%, and its largest is 3.71 Å². Its differences between related molecules are 38% off, and 10 of the 11 that are clearly not zero have the right sign. On those 13, BEB on G₀W₀'s levels is off by 22.7%, and misses the limits too. On 7 more (alcohols, oxides of nitrogen and C2H2), which are too few to judge, the two are off by 12.5% and 20.6%, or 16.1% and 19.5% with a rough value for SiMe4.", "The rates, and the cross sections away from the peak, aren't checked.", "On 240 measured photoelectron bands up to 20 eV, of 50 small closed-shell molecules with no metal (matched in order), G₀W₀ is off by a mean of 0.24 eV (1.6%) and at most 1.0 eV, which passes the limit of 3% that was set beforehand. On 58 measured first bands of closed shells, many with heavy atoms, G₀W₀ is off by a mean of 0.15 eV (1.3%) and at most 0.5 eV, which passes the limit of 3% that was set beforehand. Radicals' aren't checked.", "On 16 measured polarisabilities (of hydrides, halides, three metallocenes and OsO4), ωB97M-V is off by a mean of 0.31 Å³ (3.6%), which passes the limit of 6% that was set beforehand, as do its trends. It had no case like this one, so this counts as unchecked."], "vertical_ionisation_energy_eV": {"ωB97M-V": 8.96, "PBE0-D3(BJ)": 9.08, "r²SCAN-D4": 9.2, "B2GP-PLYP-D3(BJ)": 9.01, "CCSD(T)": 9.02}, "Hartree–Fock_orbitals_[binding_eV,kinetic_eV,electrons]": [[9.6, 13.4, 1, "moved to the ionisation energy"], [9.9, 13.5, 1], [10.3, 13.6, 1], [12.2, 15.1, 2], [13.3, 14.3, 1], [13.6, 13.8, 3], [18.5, 10.7, 1], [19.0, 10.1, 1], [21.5, 8.3, 1], [23.1, 8.6, 1]], "BEB_cross_section_Å²": {"10 eV": 0.148, "12 eV": 0.781, "15 eV": 2.24, "20 eV": 4.57, "30 eV": 7.43, "50 eV": 9.01, "70 eV": 8.91, "100 eV": 8.15, "200 eV": 5.91, "500 eV": 3.23, "1000 eV": 1.9}, "its_peak": {"eV": 56, "Å²": 9.06}, "BEB_rate_coefficient_for_Maxwellian_electrons_m³_per_s": {"kT = 2 eV": {"value": 4.1e-16, "with_the_methods'_highest_and_lowest_ionisation_energies": [3.8e-16, 4.1e-16]}, "kT = 3 eV": {"value": 2.9e-15, "with_the_methods'_highest_and_lowest_ionisation_energies": [2.8e-15, 2.9e-15]}, "kT = 5 eV": {"value": 1.7e-14, "with_the_methods'_highest_and_lowest_ionisation_energies": [1.7e-14, 1.7e-14]}, "kT = 10 eV": {"value": 7.7e-14, "with_the_methods'_highest_and_lowest_ionisation_energies": [7.6e-14, 7.7e-14]}}, "on_G₀W₀'s_levels": {"G₀W₀_levels_[binding_eV,kinetic_eV,electrons,make-up]": [[9.2, 13.6, 1, "92% As 4p"], [9.9, 13.6, 1, "62% As 4p"], [10.3, 13.8, 1, "62% As 4p"], [11.9, 15.4, 2, "46% H 1s, 33% As 4p"], [12.8, 14.1, 2, "55% H 1s, 39% Si 3p"], [13.1, 13.4, 2, "46% H 1s, 34% Si 3p"], [17.4, 10.3, 2, "42% H 1s, 34% Si 3s"], [19.6, 8.5, 1, "51% As 4s, 21% H 1s"], [20.3, 8.7, 1, "61% As 4s"]], "BEB_cross_section_Å²": {"10 eV": 0.118, "12 eV": 0.764, "15 eV": 2.41, "20 eV": 4.9, "30 eV": 7.97, "50 eV": 9.56, "70 eV": 9.41, "100 eV": 8.58, "200 eV": 6.19, "500 eV": 3.37, "1000 eV": 1.98}, "its_peak": {"eV": 55, "Å²": 9.6}, "BEB_rate_coefficient_for_Maxwellian_electrons_m³_per_s": {"kT = 2 eV": 4.1e-16, "kT = 3 eV": 3.1e-15, "kT = 5 eV": 1.8e-14, "kT = 10 eV": 8.2e-14}, "agreement": "Its first level, at 9.15 eV, is 2% above ωB97M-V's vertical ionisation energy without its spin–orbit shift. Its peak is 6% above that on Hartree–Fock's levels, and its rate at kT = 3 eV is 5% above theirs."}, "in_ωB97M-V": {"dipole_moment_D": 0.22, "mean_polarisability_Å³": 9.53}, "atoms_in_ωB97X-D3(BJ)_Å": "As 0.000 0.000 0.000; H -1.251 -0.812 0.303; Si 0.127 0.688 2.236; H 0.276 -0.485 3.133; H 1.303 1.577 2.401; H -1.099 1.433 2.620", "run_times": ["ωB97X-D3(BJ) relaxations of a neutral species, with its vibrations, and its single points in four functionals and with spin–orbit coupling, and its ions at that structure, its Hartree–Fock orbitals and its dipole in small fields, in PySCF (6 atoms): 155 s on 4 vCPUs (AMD EPYC).", "ωB97X-D3(BJ) single points of a neutral and its cation, with the neutral's Hartree–Fock orbitals and G0W0 levels, in PySCF (6 atoms): 27 s on 4 vCPUs (AMD EPYC)."]}